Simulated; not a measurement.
{"formula": "Ba3Mn2HfO9", "space_group": "P6_3/mmc", "property": "band gap", "method": {"name": "HSE06, without phonons or spin–orbit coupling, but for the values that name the coupling", "program": "dft", "known_error": "In our tests on 44 magnetic insulators of 3d metals, HSE06 missed the measured gap, mostly an edge of absorption, by 0.7 eV on average, and was usually too wide."}, "notes": ["Excitations within a partly filled d shell can absorb light far below this gap.", "That is with the moments along c, and is only an estimate, since a magnet's band edges may be other states in the two methods.", "The remaining notes are on the crystal's structure and ground state.", "r²SCAN+U can choose the wrong magnetic order, or give one to a crystal that really has none."], "values": {"band_gap_eV": 3.93, "gap_type": "direct", "valence_top_at": "Γ", "conduction_bottom_at": "Γ", "least_direct_gap_eV": 3.93, "band_gap_with_spin_orbit_eV": 3.92, "sizes_of_the_largest_moments_within_atomic_spheres_μB": {"Mn": 2.62}}, "structure": {"cell": {"a": 5.73, "c": 14.01}, "sites": [["Ba", "2b", 0, 0, 0.25], ["Ba", "4f", "1/3", "2/3", 0.0947], ["Mn", "4f", "1/3", "2/3", 0.6588], ["Hf", "2a", 0, 0, 0], ["O", "6h", 0.522, 0.044, 0.25], ["O", "12k", 0.172, 0.344, 0.5845]], "relaxed_in": "r²SCAN+U (U = 1.7 eV on Mn)", "starting_structure": "a guess, made by putting other elements into another crystal's structure, and relaxing or resizing it with learned potentials"}, "ground_state": {"method": "r²SCAN+U", "program": "dft", "energy_above_hull_meV_per_atom": 3, "band_gap_eV": 2.76, "band_gap_with_spin_orbit_eV": 2.75, "magnetic_order": "antiferromagnetic"}, "notes_on_the_results": {"notes": ["The gap with spin–orbit coupling is HSE06's, less the 0.01 eV that the coupling takes from the gap in r²SCAN+U on this structure."]}, "run_times": {"this_property": ["HSE06 single point with band energies (30 atoms, 32 k-points, bands at 3 k-points, spin-polarised): 2.0 min on 16 vCPUs (AMD EPYC)."]}}